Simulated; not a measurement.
{"formula": "AlSbO4", "space_group": "Cmmm", "property": "lattice thermal conductivity", "of": {"temperature_K": 600}, "method": {"name": "the phonons' Boltzmann equation with three-phonon, four-phonon and isotope scattering, and wave-like tunnelling between branches, on forces from r²SCAN", "program": "The DFT code, phono3py 4.13 and FourPhonon 1.3, with our own scripts for the force constants", "known_error": "In our test of r²SCAN near 300 K on 44 crystals that are bonded in three dimensions, it lay typically 13% above single crystals' measured values and 50% above polycrystals', and one in ten was off by a factor of 2."}, "notes": ["The conductivity is a mean over directions, for the perfect lattice as it is at 0 K, whether or not that survives to this temperature.", "The force constants were fitted to the forces in 156 randomly displaced supercells, with Born charges found by perturbation theory with r²SCAN.", "The strongest bonds set the cubic forces' share, which says little of a loosely held atom.", "The carriers' medians are weighted by the heat that each mode carries, and that of the free path needn't be the product of the other two. These medians follow whichever modes still carry the heat, so more scattering can raise them.", "The carriers' speed along a direction is only its part that way, and the figures that name no direction are of the mean.", "Branches are counted from the lowest at each wavevector.", "The phonons' mesh has 2,142 wavevectors, and a listed mode's share of the heat is that of all its equivalent wavevectors together. The modes nearest Γ also stand for the longer waves that the mesh misses, so their shares, and those of the lowest frequencies, depend on the mesh.", "Tunnelling between branches is in the conductivity, and is left out of the shares of the heat and of the medians.", "The crystal is taken as perfectly ordered, and any mixing of its elements on one kind of site, as in a solid solution, would usually lower the conductivity, and greatly if their masses differ widely.", "An element's sites are numbered in the order in which the structure lists them.", "Wavevectors q are in the reciprocal axes of the conventional cell.", "The values leave out spin–orbit coupling.", "The remaining notes are on the crystal's structure and ground state.", "The gap in r²SCAN is typically 20 to 30% too narrow, by our tests."], "structure": {"cell": {"a": 6.287, "b": 6.453, "c": 3.016}, "sites": [["Al", "2a", 0, 0, 0], ["Sb", "2c", 0.5, 0, 0.5], ["O", "4h", 0.1895, 0, 0.5], ["O", "4i", 0, 0.2984, 0]], "relaxed_in": "r²SCAN", "starting_structure": "a calculated one from the Materials Project"}, "values": {"conductivity_W_per_m_K": 19, "conductivity_by_axis_W_per_m_K": {"a": 19, "b": 12, "c": 24}, "isotopically_pure_conductivity_W_per_m_K": 19, "conductivity_in_100_nm_grains_W_per_m_K": 13, "conductivity_by_axis_within_one_100_nm_grain_W_per_m_K": {"a": 12, "b": 8.2, "c": 18}, "frequency_below_which_heat_is_carried_in_100_nm_grains_cm-1": {"50%": 169, "90%": 388}, "percent_of_heat_by_the_lowest_three_branches_in_100_nm_grains": 67, "lattice_thermal_diffusivity_mm2_per_s": 5.1, "isochoric_heat_capacity_MJ_per_m3_K": 3.64, "heat_carriers": {"median_free_path_nm": 24, "median_speed_km_per_s": 4.5, "median_lifetime_ps": 4.8, "percent_of_heat_capacity_that_carries_half_the_heat": 1.7}, "heat_carriers_along_the_best_direction": {"median_speed_km_per_s": 4.2, "median_lifetime_ps": 3.5, "percent_of_heat_capacity_that_carries_half_the_heat": 1.8}, "heat_carriers_along_the_worst_direction": {"median_speed_km_per_s": 3.2, "median_lifetime_ps": 5.9, "percent_of_heat_capacity_that_carries_half_the_heat": 0.65}, "frequency_below_which_heat_is_carried_cm-1": {"50%": 130, "90%": 346}, "percent_of_heat_by_frequency_cm-1": {"0 to 50": 13, "50 to 100": 26, "100 to 150": 19, "150 to 200": 14, "200 to 250": 8, "250 to 300": 6, "300 to 350": 6, "350 to 400": 3, "400 to 450": 2, "over 450": 4}, "percent_of_heat_by_branch": {"1": 26, "2": 23, "3": 27, "4": 6, "5": 4, "6": 2, "7 to 18": 12}, "modes_that_carry_the_most_heat": [{"branch": 1, "at": "q = (1/9, 0, 0)", "equivalent_wavevectors": 2, "frequency_cm-1": 19, "speed_km_per_s": 3.3, "lifetime_ps": 460, "percent_of_heat": 2.7}, {"branch": 3, "at": "q = (0, 0, 1/17)", "equivalent_wavevectors": 2, "frequency_cm-1": 61, "speed_km_per_s": 9.2, "lifetime_ps": 43, "percent_of_heat": 2.3}, {"branch": 1, "at": "q = (0, 1/7, 0)", "equivalent_wavevectors": 2, "frequency_cm-1": 25, "speed_km_per_s": 3.4, "lifetime_ps": 230, "percent_of_heat": 2.0}, {"branch": 2, "at": "q = (1/9, 0, 1/17)", "equivalent_wavevectors": 4, "frequency_cm-1": 54, "speed_km_per_s": 6.1, "lifetime_ps": 50, "percent_of_heat": 2.0}, {"branch": 3, "at": "q = (1/9, 1/7, 0)", "equivalent_wavevectors": 4, "frequency_cm-1": 69, "speed_km_per_s": 7.6, "lifetime_ps": 28, "percent_of_heat": 1.8}, {"branch": 1, "at": "q = (1/9, 0, 1/17)", "equivalent_wavevectors": 4, "frequency_cm-1": 38, "speed_km_per_s": 4.7, "lifetime_ps": 65, "percent_of_heat": 1.5}, {"branch": 3, "at": "q = (1/9, 0, 0)", "equivalent_wavevectors": 2, "frequency_cm-1": 60, "speed_km_per_s": 9.9, "lifetime_ps": 28, "percent_of_heat": 1.5}, {"branch": 2, "at": "q = (0, 0, 1/17)", "equivalent_wavevectors": 2, "frequency_cm-1": 33, "speed_km_per_s": 5.1, "lifetime_ps": 88, "percent_of_heat": 1.4}], "heat_capacity_weighted_anharmonic_linewidth_percent_of_frequency": 1.9, "cubic_forces_at_classical_thermal_displacements_percent_of_harmonic": 16, "four_phonon_percent_of_heat_carrying_phonons_scattering": 6, "tunnelling_percent_of_conductivity": 3}, "ground_state": {"method": "r²SCAN", "program": "dft", "energy_above_hull_meV_per_atom": 8, "magnetic_order": "none"}, "notes_on_the_results": {"notes": ["The conductivity would be 6% higher without four-phonon scattering, and unchanged in the relaxation-time approximation.", "Our own correction for the longest sound waves, which phono3py's mesh samples poorly, gives 9% of the conductivity.", "The grains' walls are taken to scatter every phonon. The conductivity in grains includes 0.48 W/(m K) of tunnelling, which was calculated again with the walls' scattering added to the modes' widths. The values by axis within one grain include tunnelling.", "By the fitted force constants, the lowest optical mode at Γ is 164 cm⁻¹, with 100% of its kinetic energy on O (52% on O2 and 48% on O1); and the lowest mode of the waves that double the cell, at q = (1, 0, 1/2), is 108 cm⁻¹, moving the atoms mostly along b, with 81% of its kinetic energy on Sb and 19% on O (11% on O1). A mode can be low because its atoms are heavy, so these shares needn't show which atom is held most loosely.", "A separate calculation of its harmonic spectrum, by frozen waves, found no imaginary mode at its own wavevectors.", "The remaining notes are on the crystal's structure and ground state.", "The crystal lies 8 meV per atom above another structure of this formula, one from OQMD in space group I4_1md."]}, "run_times": {"this_property": ["Drawing of randomly displaced supercells: 1 s on 4 vCPUs (AMD EPYC).", "r²SCAN single point, 160 runs: from 4 s (18 atoms, 16 k-points) to 24 s (30 atoms, 3×3×3 k-mesh) on 4 vCPUs, summing to 22 min.", "r²SCAN DFPT permittivity and Born charges with their ground state (6 atoms, 216 k-points, further k-points of its own for the field's response): 9 s on 4 vCPUs (AMD EPYC 9R45).", "phono3py and FourPhonon, phonon Boltzmann transport with three-phonon scattering and randomly sampled four-phonon processes, after a fit of force constants to given forces (6 atoms, 2,142 three-phonon q-points): 4.0 min on 16 vCPUs (AMD EPYC).", "Together these used 2.5 vCPU-hours."]}}